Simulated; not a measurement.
{"material": "amorphous Si₄₆N₃₃H₂₁ at 2.543 g/cm³", "nominal_atomic_percent": {"H": 21.0, "N": 33.0, "Si": 46.0}, "how_its_cells_were_made": "Learned potentials (NEPs) cooled 6 melts of about 117 atoms (starting temperature 3400 to 4000 K) at 7.5 to 31 K/ps, at the stated density. Of several coolings of each, the amorphous one of lowest energy was annealed by the learned potential PET-MAD. The amorphous ones were 5 from NEP89 and 1 from the NEP fitted to PBEsol. VASP, in r²SCAN+rVV10 without spin, then relaxed each glass's atoms at 0 K. Springs hindered gas molecules from forming while it was hot. The density is an input. So fast a quench leaves far more dangling bonds than a real film has, and the composition may really crystallise or unmix.", "cell": "Number 5 of 6. One cell's values scatter about the glass's.", "atoms_in_the_cell": {"H": 25, "N": 39, "Si": 54}, "structure": {"method": "A learned potential's quench, last relaxed in r²SCAN+rVV10 by our DFT code.", "cubic_cell_side_angstrom": 11.089, "positions_angstrom": {"H": [[3.11, 1.44, 7.77], [10.43, 8.04, 1.78], [9.67, 1.24, 2.17], [7.0, 9.38, 2.6], [4.65, 2.03, 4.2], [8.07, 3.17, 6.38], [3.87, 4.73, 9.44], [5.12, 2.8, 5.84], [0.73, 8.62, 10.35], [1.94, 2.39, 2.13], [3.86, 3.16, 9.06], [6.56, 4.28, 5.28], [5.48, 1.25, 6.57], [6.49, 2.61, 8.18], [3.86, 0.61, 5.88], [0.39, 10.87, 6.43], [1.73, 10.7, 9.57], [5.97, 3.49, 9.8], [10.42, 1.88, 4.06], [4.02, 4.87, 1.73], [2.93, 8.38, 7.73], [2.5, 10.86, 7.6], [7.11, 4.97, 7.65], [9.09, 5.93, 6.57], [4.39, 10.94, 3.68]], "N": [[1.94, 0.08, 3.16], [0.54, 0.11, 5.48], [10.7, 2.71, 6.45], [3.47, 7.43, 3.83], [8.65, 4.43, 0.65], [3.51, 4.57, 4.74], [0.54, 9.3, 7.71], [2.73, 9.5, 5.58], [6.13, 4.04, 10.65], [0.99, 8.65, 3.76], [10.37, 6.29, 4.24], [10.79, 6.15, 0.08], [10.97, 4.29, 2.15], [4.09, 2.46, 0.65], [0.0, 5.24, 7.77], [1.79, 2.47, 4.75], [9.99, 8.83, 5.44], [10.69, 2.5, 11.0], [3.56, 8.28, 9.88], [7.84, 1.79, 10.84], [6.59, 2.85, 2.04], [9.51, 2.84, 8.63], [8.96, 10.05, 7.8], [4.2, 1.86, 3.3], [0.17, 10.5, 1.09], [1.85, 4.14, 0.25], [1.12, 7.19, 6.1], [5.24, 8.67, 0.99], [3.08, 10.76, 0.51], [1.45, 6.16, 2.41], [4.44, 9.97, 3.36], [2.88, 6.08, 7.84], [1.31, 3.0, 8.76], [9.19, 2.14, 2.22], [2.36, 8.65, 1.46], [8.78, 6.14, 9.29], [7.95, 7.5, 0.46], [5.9, 0.36, 1.51], [3.95, 5.39, 10.23]], "Si": [[8.15, 0.21, 6.85], [5.18, 1.9, 1.9], [8.37, 9.31, 0.26], [8.83, 6.08, 5.08], [1.83, 8.56, 6.84], [9.07, 2.28, 7.01], [7.17, 6.13, 8.59], [10.97, 3.51, 7.96], [7.45, 0.17, 4.6], [9.0, 6.04, 11.02], [9.38, 1.79, 10.0], [0.81, 5.27, 1.09], [2.11, 7.68, 2.8], [1.44, 5.65, 6.87], [4.14, 8.83, 4.6], [0.53, 7.04, 9.94], [9.97, 8.81, 7.15], [7.31, 3.3, 0.53], [5.18, 0.22, 9.57], [10.09, 9.5, 1.82], [2.86, 6.71, 9.49], [0.26, 1.78, 5.18], [9.92, 3.33, 1.27], [3.72, 10.52, 6.79], [2.88, 2.87, 7.96], [3.32, 1.18, 10.78], [9.4, 10.46, 9.49], [6.26, 7.2, 0.99], [0.52, 9.91, 9.34], [4.51, 6.13, 6.95], [5.68, 9.89, 2.18], [2.47, 1.73, 3.32], [1.47, 10.2, 4.46], [6.91, 0.26, 0.07], [6.02, 7.82, 7.59], [6.28, 6.18, 3.16], [5.74, 5.7, 10.36], [1.27, 2.69, 10.49], [3.63, 9.05, 0.38], [0.04, 7.71, 4.83], [0.4, 5.21, 3.48], [1.84, 4.2, 4.98], [4.24, 3.91, 6.24], [9.02, 9.56, 4.03], [7.46, 7.83, 4.37], [1.75, 10.34, 1.58], [10.08, 6.63, 8.25], [6.11, 9.21, 5.78], [4.61, 9.22, 8.72], [4.33, 6.1, 4.52], [7.55, 4.44, 4.16], [6.27, 1.17, 7.8], [3.55, 4.11, 0.55], [7.83, 2.3, 3.26]]}}, "density": {"method": "It's an input.", "g_per_cm3": 2.54}, "pressure": {"method": "The static pressure at that density, in r²SCAN+rVV10 by our DFT code.", "known_error": "It was within 1.5 GPa of VASP's in 19 films. It depends on the quench, and isn't a prediction of a deposited film's stress.", "gpa": 0.9}, "thermal_conductivity": {"method": "Calculated by the harmonic theory of Allen and Feldman, in r²SCAN+rVV10 without spin, by our plane-wave PAW DFT code. That relaxed the cell's atoms again at its volume, to 0.003 eV/Å, and found its force constants by perturbation theory, at 500 eV and the k-point (¼, ¼, ¼). They were interpolated to 4×4×4 wavevectors, with the long-ranged forces of the Born charges. A mode's diffusivity sums its couplings to the others by the heat flux, and we gave that sum's delta function a Gaussian's standard deviation of 1.5 meV, which is four spacings of the lower half of the modes. The modes have Bose–Einstein statistics, and the structure is frozen at every temperature. Anharmonicity, the long free paths of sound waves, any electrons' heat and a film's interfaces are left out.", "known_error": "It failed its check, and can read far too low. For 17 films of silicon nitride, silicon and carbon at room temperature, it gave a median 0.7 of the measured value, and 0.4 to 1.0 for eight in ten. It told them apart no better than one constant does. Hydrogenated silicon came out at a third of the measured value, and a bulk diamond-like carbon at under a tenth. Three carbon films read 0.8 to 1.5 at room temperature, and 0.4 to 0.9 at 100 K.", "cautions": ["Some of these results are doubtful; see the notes after them."], "at_300_k_w_per_m_k": 0.903, "along_x_y_and_z_at_300_k_w_per_m_k": [0.914, 0.95, 0.846], "by_temperature_w_per_m_k": {"100 K": 0.413, "150 K": 0.606, "200 K": 0.741, "250 K": 0.835, "300 K": 0.903, "400 K": 0.991, "500 K": 1.04, "600 K": 1.07}, "notes_on_the_results": {"cautions": ["In this cell, halving or doubling the Gaussian changes the value at 100 K by 12%."]}}, "dielectric_response": {"method": "Perturbation theory in r²SCAN+rVV10 by our DFT code, on a shifted 2×2×2 mesh, with the ions' part from the harmonic modes at Γ. One soft mode can dominate that part in a cell.", "known_error": "These weren't checked against measurements, and defect levels in a quenched cell's gap can inflate them. In 16 cells the electronic constant was a median 7% above that of a method in VASP, and the static one 11%.", "electronic_dielectric_constant": 7.15, "static_dielectric_constant": 11.5, "mean_born_charges_e": {"H": -0.32, "N": -2.83, "Si": 2.19}}, "run_times": ["r²SCAN+rVV10 relaxation, perturbation theory with a field and Allen–Feldman sums in our DFT code (118 atoms): 814 s on 16 vCPUs (AMD EPYC)."]}